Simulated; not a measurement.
{"material": "amorphous SiO₂/largely crystalline HfO₂ with an oxide layer of 50% Sc and 50% Tc", "family": "dipole layers between amorphous silica and largely crystalline hafnia", "design": {"dopant": "Sc", "codopant": "Tc", "share": 50}, "added_cations_1e14_per_cm2": {"Sc": 3.63, "Tc": 3.63}, "method": "Learned potentials made this structure. NEP89 quenched the two films, and PET-MAD relaxed them, and then, with every mass set to 25 u, melted the middle of the stack at 5000 K, held it at 3200 K for 4.5 ps, cooled it to 1400 K in 9 ps and then to 100 K, and relaxed it. r²SCAN at 500 eV (PAW, Γ point, dipole correction) then relaxed it for up to 12 steps, towards 0.12 eV/Å. Atoms tagged 0 stayed where the potentials put them, and those tagged 2 moved as one body. The undoped stacks' and crystalline oxides' values were calculated beforehand in the DFT code, with the same PAW files. A threshold shift is the vacuum step of a blank, which is the same stack with a layer of HfO₂, less this stack's. In trials with Tc alone, no chain of bonds joined the silica to the hafnia in 8 of 11 cells. The shift of such a cell is that of two separate faces with the oxide between them, and not of a bonded gate stack.", "check_against_measurements": "This method missed its check: for six elements, differences between mean shifts were 0.32 V off, where 0.25 was allowed and predicting no change gives 0.44. That supports a large change's direction, and not its size. The other quantities are unchecked. Measured with Sc alone, in other stacks: −0.05 V for a whole film of its oxide, with fixed charge taken out (Adachi et al., ECS Transactions 11(4), 157, 2007). No measured shift was compared for Tc.", "limits": "There is no silicon channel, gate metal or fixed charge, and the layer was put at the interface by hand. The potentials have no explicit long-range electrostatics. PET-MAD's energies favour large dipoles more than r²SCAN's do, so it probably exaggerates differences between layers. The slab's free faces can set its gap. The melt's height is fixed by an assumed volume for each oxide, which the added thickness mostly repeats.", "note": "This is one small glass. Its step scatters from glass to glass by 0.6 to 1.2 V, depending on the layer, so only the mean of many is a prediction. A state's shares are as the DFT code divides it among the atoms, and another division would give other shares.", "zero_of_the_shifts": "The blank only adds HfO₂ to HfO₂, which should shift nothing, yet its vacuum step lies 0.26 ± 0.05 V from that of the stack with no layer, for an unknown cause. So the zero of these shifts is unsure by about that much, and those from the blank were mostly more negative than the measured ones. This layer's mean shift is negative from the blank and positive from the stack with no layer, so the calculation doesn't show which way it moves a threshold.", "threshold_shift_of_all_cells_V": {"mean": -0.241, "standard_error": 0.084, "cells": 105, "mean_from_the_stack_with_no_layer": 0.039}, "r2SCAN": {"vacuum_step_hafnia_less_silica_eV": -0.3, "slab_gap_eV": 1.338, "highest_filled_state_shares": {"O": 0.95, "Si": 0.0, "Hf": 0.04, "Tc": 0.0, "Sc": 0.0}, "lowest_empty_state_shares": {"O": 0.46, "Si": 0.0, "Hf": 0.01, "Tc": 0.51, "Sc": 0.01}, "threshold_shift_V": -1.249, "largest_force_left_eV_per_angstrom": 0.096, "dopants": {"Sc": {"effective_coordination_number": 4.86, "oxygen_bond_angstrom": 2.065, "share_of_its_oxygens_on_Si": 0.11, "share_of_its_oxygens_on_Hf": 0.63}, "Tc": {"effective_coordination_number": 4.03, "oxygen_bond_angstrom": 1.727, "share_of_its_oxygens_on_Si": 0.12, "share_of_its_oxygens_on_Hf": 0.24}}, "Si_O_Si_bridges": 44, "oxygens_on_one_Si": 8, "O_O_bonds": 0}, "structure_from_the_learned_potentials": {"cell_angstrom": [10.5, 10.5, 31.0], "elements": "O O Si O O O O O O O Si O O O Si Si O O Si Si O O Si Si O O Si O Si Si O Si Si Si Si Si O Si Si O Si O Si O O O O O Si O O O O O O Si O O O O O O O Si O O Si O O O O O Hf O O Hf O O O O O Hf Hf Hf O Hf O O O O Hf O O O Hf O O Hf Hf O O O O O O O Hf O O O Hf Hf Hf O O O O O O O O Hf O O O Hf Hf Hf O Hf O Hf O O Hf O O O O Hf Hf Hf O O O O O O O O Tc O O O O O Tc Sc O O O Sc Tc O O Tc O Sc O O O Sc", "tags": "0101110100101101000010010111110001110000000001010000111101111101111110002112122122111122222122111122112112122111211221212211211212222112112212211111111111111111111111111111", "positions_angstrom": [[8.918, 8.432, 8.624], [3.219, 0.282, 12.372], [9.775, 1.052, 7.39], [7.887, 9.925, 10.418], [10.001, 8.247, 10.978], [5.61, 0.194, 11.289], [4.837, 8.443, 8.222], [0.498, 6.572, 12.868], [6.283, 1.078, 8.838], [0.777, 1.049, 6.803], [7.434, 6.132, 11.98], [5.702, 6.305, 5.794], [0.649, 0.585, 11.482], [4.501, 6.573, 10.107], [7.134, 6.383, 6.666], [1.665, 10.379, 12.514], [3.78, 4.45, 5.539], [2.109, 9.531, 5.678], [1.842, 8.138, 6.52], [5.511, 2.351, 8.192], [6.598, 1.348, 13.932], [2.535, 3.349, 7.493], [4.111, 5.93, 6.19], [8.448, 3.396, 10.659], [6.579, 3.515, 7.97], [1.227, 0.165, 14.088], [0.284, 1.618, 10.276], [3.435, 5.885, 12.236], [0.818, 7.579, 11.635], [8.59, 8.461, 10.201], [4.159, 5.885, 7.813], [8.142, 3.76, 7.692], [2.794, 3.078, 9.062], [4.938, 1.449, 20.706], [3.086, 5.88, 10.653], [9.873, 5.863, 13.769], [8.94, 2.442, 7.091], [2.239, 0.499, 6.376], [9.228, 8.556, 7.034], [8.087, 7.658, 6.264], [5.133, 6.892, 8.657], [8.111, 5.044, 6.667], [3.501, 2.99, 6.228], [4.367, 2.756, 9.261], [4.866, 2.257, 6.718], [9.947, 2.82, 10.988], [2.849, 6.98, 5.871], [7.325, 10.398, 16.228], [3.508, 9.333, 8.552], [3.264, 0.193, 7.658], [6.653, 6.576, 8.208], [2.259, 8.384, 8.089], [7.641, 7.257, 10.797], [1.761, 6.849, 10.542], [10.182, 4.318, 13.967], [4.276, 9.824, 11.564], [0.204, 7.961, 6.576], [2.673, 4.482, 9.948], [7.491, 2.084, 10.817], [8.671, 7.335, 17.906], [4.515, 8.429, 12.351], [4.925, 2.932, 21.376], [8.663, 4.085, 9.202], [6.834, 0.671, 10.338], [3.518, 9.619, 10.124], [7.813, 4.604, 11.529], [4.506, 6.886, 12.994], [1.719, 2.066, 9.672], [9.646, 4.105, 17.325], [9.102, 10.183, 6.781], [2.8, 1.732, 5.446], [9.939, 0.973, 9.01], [10.407, 8.252, 25.128], [5.454, 0.369, 21.818], [8.502, 2.864, 21.448], [6.906, 3.004, 25.13], [5.3, 9.404, 18.503], [1.659, 4.298, 25.502], [3.406, 1.529, 23.741], [2.944, 8.418, 19.585], [10.405, 9.504, 23.544], [3.407, 3.003, 25.128], [3.244, 9.36, 21.393], [10.368, 9.283, 21.426], [1.766, 5.958, 17.966], [8.672, 6.679, 20.127], [8.657, 1.859, 25.554], [3.406, 6.78, 23.742], [6.908, 6.779, 23.742], [8.655, 9.548, 25.502], [8.657, 5.667, 24.029], [8.696, 0.095, 21.931], [10.408, 6.782, 23.738], [1.656, 1.857, 25.552], [1.6, 1.618, 20.395], [5.245, 5.313, 21.929], [7.6, 10.142, 19.72], [10.286, 3.982, 21.461], [3.407, 8.253, 25.129], [5.156, 1.857, 25.554], [1.633, 0.176, 21.943], [3.705, 1.615, 17.414], [10.406, 1.53, 23.742], [10.361, 7.867, 19.876], [8.651, 8.05, 21.665], [5.157, 7.107, 25.554], [4.877, 7.604, 19.293], [6.906, 9.503, 23.546], [10.406, 4.254, 23.548], [1.642, 8.145, 21.713], [6.968, 9.17, 21.378], [6.546, 0.352, 18.148], [6.908, 8.252, 25.129], [5.003, 8.415, 21.358], [1.61, 5.464, 21.796], [5.152, 4.298, 25.503], [8.653, 4.299, 25.504], [1.52, 2.883, 21.877], [6.907, 1.53, 23.742], [6.234, 2.042, 16.724], [8.659, 7.107, 25.554], [5.156, 0.417, 24.029], [6.846, 7.48, 19.972], [10.49, 2.766, 19.742], [3.406, 4.253, 23.544], [3.378, 4.412, 21.324], [6.856, 4.144, 21.384], [1.655, 0.417, 24.027], [7.409, 4.737, 19.529], [5.156, 5.667, 24.03], [5.156, 9.547, 25.502], [8.655, 0.418, 24.029], [6.906, 4.252, 23.546], [3.568, 5.975, 20.097], [1.665, 6.839, 20.079], [1.655, 9.548, 25.5], [5.85, 1.737, 19.436], [8.595, 5.413, 21.828], [3.407, 9.502, 23.545], [10.407, 3.003, 25.13], [0.881, 4.224, 18.37], [1.656, 5.668, 24.03], [1.655, 7.107, 25.554], [9.207, 1.303, 15.054], [7.924, 3.275, 15.62], [9.759, 6.429, 15.356], [1.412, 3.054, 16.553], [1.118, 0.218, 16.927], [3.5, 0.764, 20.305], [10.436, 5.33, 19.863], [3.18, 2.733, 16.275], [7.241, 5.496, 16.551], [4.732, 6.822, 17.511], [1.6, 8.786, 12.362], [4.125, 6.839, 14.546], [5.976, 6.268, 12.621], [7.427, 1.46, 15.372], [8.878, 1.277, 20.128], [0.103, 0.222, 19.99], [2.486, 3.423, 19.536], [8.46, 6.391, 13.207], [3.351, 6.467, 16.347], [0.945, 9.679, 15.621], [9.886, 9.061, 15.652], [3.422, 2.111, 14.74], [8.25, 6.84, 16.316], [8.247, 1.768, 18.292], [7.663, 3.558, 17.766], [7.3, 7.961, 15.548], [2.025, 8.362, 15.831], [3.887, 4.306, 16.421], [9.929, 3.18, 15.52]]}, "structure_after_r2SCAN": {"cell_angstrom": [10.5, 10.5, 31.0], "elements": "O O Si O O O O O O O Si O O O Si Si O O Si Si O O Si Si O O Si O Si Si O Si Si Si Si Si O Si Si O Si O Si O O O O O Si O O O O O O Si O O O O O O O Si O O Si O O O O O Hf O O Hf O O O O O Hf Hf Hf O Hf O O O O Hf O O O Hf O O Hf Hf O O O O O O O Hf O O O Hf Hf Hf O O O O O O O O Hf O O O Hf Hf Hf O Hf O Hf O O Hf O O O O Hf Hf Hf O O O O O O O O Tc O O O O O Tc Sc O O O Sc Tc O O Tc O Sc O O O Sc", "tags": "0101110100101101000010010111110001110000000001010000111101111101111110002112122122111122222122111122112112122111211221212211211212222112112212211111111111111111111111111111", "positions_angstrom": [[8.918, 8.432, 8.624], [3.267, 0.33, 12.352], [9.775, 1.052, 7.39], [7.903, 9.95, 10.412], [10.134, 8.426, 10.852], [5.638, 0.257, 11.283], [4.837, 8.443, 8.222], [0.482, 6.589, 12.58], [6.283, 1.078, 8.838], [0.777, 1.049, 6.803], [7.524, 6.152, 12.038], [5.702, 6.305, 5.794], [0.676, 0.589, 11.442], [4.572, 6.534, 10.11], [7.134, 6.383, 6.666], [1.714, 10.427, 12.469], [3.78, 4.45, 5.539], [2.109, 9.531, 5.678], [1.842, 8.138, 6.52], [5.511, 2.351, 8.192], [6.987, 1.92, 13.812], [2.535, 3.349, 7.493], [4.111, 5.93, 6.19], [8.479, 3.42, 10.668], [6.579, 3.515, 7.97], [1.268, 0.342, 14.008], [0.29, 1.627, 10.26], [3.48, 5.941, 12.233], [0.908, 7.685, 11.501], [8.654, 8.514, 10.204], [4.159, 5.885, 7.813], [8.142, 3.76, 7.692], [2.794, 3.078, 9.062], [5.318, 2.335, 20.524], [3.134, 5.892, 10.65], [10.04, 6.029, 13.732], [8.94, 2.442, 7.091], [2.239, 0.499, 6.376], [9.228, 8.556, 7.034], [8.087, 7.658, 6.264], [5.133, 6.892, 8.657], [8.111, 5.044, 6.667], [3.501, 2.99, 6.228], [4.367, 2.756, 9.261], [4.866, 2.257, 6.718], [9.975, 2.834, 10.978], [2.849, 6.98, 5.871], [7.518, 10.967, 16.14], [3.508, 9.333, 8.552], [3.264, 0.193, 7.658], [6.653, 6.576, 8.208], [2.259, 8.384, 8.089], [7.806, 7.283, 10.874], [1.893, 6.952, 10.448], [10.528, 4.572, 14.09], [4.313, 9.88, 11.527], [0.204, 7.961, 6.576], [2.686, 4.49, 9.958], [7.516, 2.116, 10.795], [9.019, 7.806, 17.739], [4.591, 8.472, 12.245], [5.265, 3.814, 21.188], [8.663, 4.085, 9.202], [6.863, 0.704, 10.332], [3.524, 9.671, 10.108], [7.885, 4.631, 11.554], [4.574, 6.963, 12.939], [1.719, 2.07, 9.652], [9.928, 4.892, 17.214], [9.102, 10.183, 6.781], [2.8, 1.732, 5.446], [9.939, 0.973, 9.01], [10.766, 9.177, 24.952], [5.828, 1.255, 21.632], [8.843, 3.735, 21.289], [7.266, 3.929, 24.955], [5.584, 10.229, 18.449], [2.019, 5.222, 25.326], [3.766, 2.454, 23.565], [3.304, 9.275, 19.447], [10.764, 10.428, 23.369], [3.766, 3.927, 24.953], [3.617, 10.261, 21.224], [10.72, 10.179, 21.262], [2.097, 6.775, 17.802], [9.035, 7.553, 19.98], [9.016, 2.783, 25.379], [3.766, 7.704, 23.567], [7.267, 7.704, 23.566], [9.014, 10.472, 25.327], [9.016, 6.591, 23.854], [9.059, 0.992, 21.746], [10.767, 7.706, 23.563], [2.015, 2.781, 25.377], [1.957, 2.506, 20.24], [5.593, 6.207, 21.736], [7.977, 10.959, 19.559], [10.602, 4.848, 21.322], [3.766, 9.178, 24.954], [5.516, 2.781, 25.378], [1.996, 1.081, 21.765], [4.024, 2.249, 17.424], [10.765, 2.455, 23.566], [10.708, 8.753, 19.696], [9.021, 8.936, 21.508], [5.516, 8.031, 25.379], [5.23, 8.394, 19.198], [7.265, 10.427, 23.37], [10.765, 5.178, 23.372], [1.995, 9.053, 21.56], [7.32, 10.029, 21.236], [6.857, 1.089, 18.027], [7.267, 9.176, 24.954], [5.353, 9.273, 21.237], [1.969, 6.374, 21.637], [5.512, 5.222, 25.327], [9.012, 5.224, 25.329], [1.89, 3.798, 21.701], [7.266, 2.454, 23.567], [6.486, 2.675, 16.563], [9.018, 8.031, 25.379], [5.516, 1.341, 23.854], [7.207, 8.329, 19.827], [10.815, 3.626, 19.604], [3.766, 5.178, 23.369], [3.715, 5.286, 21.17], [7.188, 5.015, 21.224], [2.015, 1.342, 23.851], [7.722, 5.522, 19.353], [5.516, 6.592, 23.854], [5.515, 10.472, 25.327], [9.014, 1.343, 23.854], [7.266, 5.176, 23.371], [3.891, 6.828, 19.918], [2.007, 7.737, 19.964], [2.014, 10.472, 25.325], [6.297, 2.608, 19.288], [8.938, 6.291, 21.652], [3.766, 10.426, 23.37], [10.766, 3.928, 24.955], [1.168, 5.08, 18.256], [2.015, 6.592, 23.854], [2.015, 8.031, 25.379], [9.518, 1.752, 15.048], [8.266, 3.813, 15.528], [10.095, 6.948, 15.145], [1.778, 3.794, 16.569], [1.54, 1.021, 16.753], [3.872, 1.67, 20.135], [10.781, 6.2, 19.733], [3.543, 3.422, 16.33], [7.485, 6.073, 16.304], [5.15, 7.607, 17.408], [1.656, 8.83, 12.364], [4.203, 7.065, 14.48], [6.04, 6.314, 12.606], [7.748, 2.02, 15.293], [9.216, 2.136, 19.951], [0.465, 1.1, 19.814], [2.818, 4.29, 19.348], [8.511, 6.355, 13.311], [3.69, 7.083, 16.396], [1.263, 10.227, 15.719], [10.274, 9.565, 16.082], [3.756, 2.841, 14.776], [8.599, 7.338, 16.143], [8.662, 2.509, 18.017], [7.913, 4.275, 17.646], [7.767, 8.543, 15.366], [2.467, 9.037, 15.922], [4.33, 4.938, 16.552], [10.26, 3.559, 15.701]]}, "run_times": ["melt and quench of 2 cells with the learned potential PET-MAD, 64 runs (172 atoms): 2,296 to 7,483 s each on 4 vCPUs (AMD EPYC, Intel Xeon).", "r²SCAN relaxation, 128 runs (172 atoms): 174 to 1,281 s each on 16 vCPUs (AMD EPYC, Intel Xeon).", "HSE06 single point, 4 runs (172 atoms): 741 to 2,002 s each on 16 vCPUs (AMD EPYC, Intel Xeon)."]}